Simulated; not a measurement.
{"formula": "KAg4F7", "space_group": "Cm", "property": "magnetic ground state among collinear orders", "method": {"name": "r²SCAN", "program": "dft", "known_error": "On insulators without a U in our tests, it told rightly whether a magnet has a net moment or is an antiferromagnet in 124 of 135, missed measured ordered moments by 0.4 μB on average, and gave an order to 9 of 22 that really have none. Its competing phases and elements may have used any of our builds. Put on one zero, their energies agreed within 0.13 meV per atom in nine of ten, but about one magnetic run in fifty ended in another state."}, "notes": ["The moments are spins alone, and a site's is that within a sphere whose radius is about 0.4 of its atom's shortest bond.", "A label such as Ag1 counts that element's sites, in the structure's order."], "caution": "Some of these results are doubtful; see the notes after them.", "values": {"magnetic_order": "antiferromagnetic", "kind_of_order_is_decided_in_this_method": true, "net_moment_μB_per_formula_unit": 0.0, "site_moments_μB": {"Ag1": [0.47, -0.47], "F4": [0.1, -0.1], "F3": [0.1, -0.1], "F2": [0.09, -0.09]}, "list_of_orders": [{"order": "the ground state's order (spins opposed in all of the Ag1–Ag1 pairs at 3.39 Å, all at 3.97 Å and none at 5.99 Å)", "energy_meV_per_magnetic_atom": -29}, {"order": "spins opposed in half of the Ag1–Ag1 pairs at 3.39 Å, all at 3.97 Å and 1/4 at 5.99 Å", "energy_meV_per_magnetic_atom": -29}, {"order": "spins opposed in all of the Ag1–Ag1 pairs at 3.39 Å, all at 3.97 Å and all at 5.99 Å", "energy_meV_per_magnetic_atom": -29}, {"order": "spins opposed in none of the Ag1–Ag1 pairs at 3.39 Å, all at 3.97 Å and half at 5.99 Å", "energy_meV_per_magnetic_atom": -28}, {"order": "parallel spins", "energy_meV_per_magnetic_atom": 0}]}, "structure": {"cell": {"a": 5.71, "b": 18.566, "c": 3.405, "beta": 100.09}, "sites": [["K", "2a", 0, 0, 0], ["Ag", "4b", 0.0072, 0.3917, 0.2763], ["Ag", "4b", 0.0209, 0.2013, 0.6183], ["F", "2a", 0.6288, 0, 0.3733], ["F", "4b", 0.2268, 0.0878, 0.5852], ["F", "4b", 0.2852, 0.3696, 0.9686], ["F", "4b", 0.3625, 0.213, 0.1543]], "relaxed_in": "r²SCAN", "starting_structure": "a calculated one from the Alexandria database"}, "ground_state": {"method": "r²SCAN", "program": "dft", "energy_above_hull_meV_per_atom": 6}, "notes_on_the_results": {"notes": ["By their coarse meshes of k-points, the list's energies can be several meV off.", "The crystal's relaxation began in space group P1 with 12 atoms in the primitive cell, and ended within 0.03 Å of the higher symmetry of space group Cm.", "Spins are opposed in all of the Ag1–Ag1 pairs at 3.40 Å and in all at 4.02 Å. The pairs that F bridges at over 140° are Ag–F–Ag at 4.02 Å (141°), all opposed.", "This is the lowest state found from 16 collinear starts. The list's distances and energies, per magnetic atom, are from rougher runs with fewer k-points, on the structure relaxed from parallel spins. With the two compared states relaxed and with the full k-points, this state lies 35 meV per magnetic atom below parallel spins. The list leaves out further states, from −27 up. The atoms that count as magnetic here are half of the Ag.", "Without a U, the gap in r²SCAN of a compound with moments on an open d shell can be several times too narrow."]}}